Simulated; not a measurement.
{"formula": "Ta2GaN", "space_group": "P6_3/mmc", "property": "orbital make-up of the electronic states", "method": {"name": "r²SCAN, with Löwdin's projections of the states", "program": "our DFT code", "known_error": "In our tests on 61 crystals, our DFT code and VASP agreed within 0.05 eV on a centre and 1 point on a share nine times in ten, but another choice of orbitals often changes a share by 10 to 60% of itself, and typically moves a centre by 0.1 eV, or by 0.3 for an early metal's d and 0.7 for a metal's p."}, "notes": ["Our DFT code projects the states on free atoms' orbitals, made orthogonal by Löwdin's method, and our own script averages over energy, so counts and shares are approximate.", "A shell's centre is the mean energy of the middle 80% of its filled states, over all its element's atoms, and its marks are the means around their 10% and 90% points. Its count includes its share of the bonds, so a formally empty shell has one too.", "What a shell has below the lowest energy that is counted, as in the 2s bands of N, O and F, is left out, so its count can be short.", "Energies are from the Fermi level, and states are counted down to −12 eV, or −17 for Ga 4s. A shell may have gaps between its marks, so its centre is a mean and needn't be a level. Weight in a distant band can pull a mark far out, and the centre too.", "Densities of states are of both spins, and are converged to about 5%, except beside narrow peaks and in dips. Those at the Fermi level are averaged over about 0.1 eV, so beside a steep edge they take in its tail.", "The rest of the states lies in shells that aren't named, such as most elements' outer s, or in no orbital, as between the atoms. Most metals' empty p shells aren't projected on, so their neighbours' counts and shares take in part of that weight.", "These states are calculated without spin–orbit coupling, which would split Ta 5d."], "values": {"filled_shells": {"Ta 5d": {"electrons_per_atom": 3.7, "centre_eV": -3.53, "lower_mark_eV": -7.6, "upper_mark_eV": -0.9}, "Ga 4s": {"electrons_per_atom": 1.1, "centre_eV": -7.3, "lower_mark_eV": -10.5, "upper_mark_eV": -3.6}, "Ga 4p": {"electrons_per_atom": 2.2, "centre_eV": -4.2, "lower_mark_eV": -8.7, "upper_mark_eV": -2.0}, "N 2p": {"electrons_per_atom": 4.1, "centre_eV": -6.6, "lower_mark_eV": -8.3, "upper_mark_eV": -3.6}}, "states_at_the_fermi_level_per_eV_per_atom": 0.29, "mean_states_per_eV_per_atom_in_ranges_from_the_fermi_level": {"−1.5 to 0 eV": 0.34, "−0.3 to 0 eV": 0.22, "0 to 0.3 eV": 0.38, "0 to 1.5 eV": 0.59}, "shares_at_the_fermi_level_percent": {"Ta 5d": 81, "N 2p": 7, "Ga 4p": 5, "Ga 4s": 4, "the rest": 3}, "states_at_the_fermi_level_per_eV_per_atom_of_its_element": {"Ta 5d": 0.47, "Ga 4s": 0.042, "Ga 4p": 0.064, "N 2p": 0.086}}, "structure": {"cell": {"a": 2.954, "c": 14.41}, "sites": [["Ta", "4f", "1/3", "2/3", 0.5964], ["Ga", "2c", "1/3", "2/3", 0.25], ["N", "2a", 0, 0, 0]], "relaxed_in": "r²SCAN", "starting_structure": "a calculated one from the Open Quantum Materials Database"}, "ground_state": {"method": "r²SCAN", "program": "our DFT code", "energy_above_hull_meV_per_atom": 132, "magnetic_order": "none"}, "notes_on_the_results": {"notes": ["Within 1.5 eV of the Fermi level the density of states, per eV and atom and averaged over about 0.1 eV, is highest (0.94) at +1.35 eV. Within 1.5 eV of the Fermi level it is lowest (0.12) at −0.45 eV."]}, "run_times": {"this_property": ["Our DFT code, r²SCAN single point with density of states (8 atoms, 588 k-points, 3,380-point k-mesh for the density of states): 36 s on 4 vCPUs (AMD EPYC)."]}}